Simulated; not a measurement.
{"formula": "V2Pd8Si", "space_group": "Immm", "property": "plasma frequency and Fermi velocity", "method": {"name": "r²SCAN", "program": "The DFT code and BoltzTraP2 26.3.1", "known_error": "In our tests on 28 metals, its plasma frequencies missed the measured ones by 13% in the median and were mostly too high, most of all in the magnets Fe and FeSn, at 1.7 and 2.6 times the measured."}, "notes": ["BoltzTraP2 interpolated the bands from 748 irreducible k-points. The sums over the Fermi surface are at 300 K, without spin–orbit coupling. The plasma frequency is Drude's, unscreened. All electrons are taken to have one mean free path λ, which isn't calculated. Correlations that make electrons heavier are left out.", "These are the figures of the magnetic order that is given, and can change much with that order.", "The remaining notes are on the crystal's structure and ground state.", "r²SCAN can give a metal moments that are too large, or that the real one lacks, and can choose the wrong order."], "structure": {"cell": {"a": 4.409, "b": 5.578, "c": 13.241}, "sites": [["V", "4i", 0, 0, 0.1908], ["Pd", "4g", 0, 0.2463, 0], ["Pd", "4j", 0.5, 0, 0.3133], ["Pd", "8l", 0, 0.2614, 0.3647], ["Si", "2c", 0.5, 0.5, 0]], "relaxed_in": "r²SCAN", "starting_structure": "a calculated one from the Alexandria database"}, "values": {"plasma_frequency_eV": 2.63, "rms_fermi_velocity_1e5_m_per_s": 2.43, "resistivity_times_mean_free_path_1e-16_ohm_m2": 19.7, "lowest_plasma_frequency_eV": 1.58, "highest_plasma_frequency_eV": 3.63, "resistivity_times_mean_free_path_along_best_axis_1e-16_ohm_m2": 12.9, "resistivity_times_mean_free_path_along_worst_axis_1e-16_ohm_m2": 41.0}, "ground_state": {"method": "r²SCAN", "program": "dft", "energy_above_hull_meV_per_atom": 59, "magnetic_order": "antiferromagnetic"}, "notes_on_the_results": {"notes": ["The plasma frequency is 3.63 eV along b, 2.25 along a and 1.58 along c, with a root mean square of 2.63. On their own k-mesh, these sums have 0.67 states per eV and atom at the Fermi level.", "The resistivity times λ is 12.9 × 10⁻¹⁶ Ω m² along b, 20.0 along a and 41.0 along c, with a harmonic mean of 19.7."]}, "run_times": {"this_property": ["r²SCAN single point with band energies, 13 runs (22 atoms, 270 k-points, spin-polarised): from 70 s (bands at 56 k-points) to 3.3 min (bands at 250 k-points) on 16 vCPUs, summing to 28 min.", "BoltzTraP2, band interpolation and Boltzmann transport, 4 runs (22 atoms): from 3 s (28 bands, 56 irreducible k-points) to 8 s (28 bands, 748 irreducible k-points) on 4 vCPUs (AMD EPYC), summing to 20 s.", "Together these used 7.4 vCPU-hours."]}}